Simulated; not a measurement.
{"formula": "KPdNpSe3", "space_group": "Cmcm", "property": "Mössbauer parameters", "of": {"nucleus": "237Np"}, "method": {"name": "r²SCAN+rVV10", "program": "dft", "known_error": "In our tests its isomer shifts missed 6 measured ones by 6 mm/s on average, of a range of 92."}, "notes": ["The parameters are for atoms at rest. They are calculated with harder PAW data than usual. Velocities are for the γ ray of 59.54 keV.", "The isomer shift is against NpAl₂, from the density at the nucleus by a straight line that is fitted to the measured shifts of 6 sites. So few sites, of which only one is in a metal, make the known error itself unsure. The one of Np(VI) was missed by 16 mm/s when it was left out of the fit. We haven't compared this nucleus's calculated couplings with measured ones.", "Spin–orbit coupling is left out, which can move the gradients at and beside Np. In our tests it moved some heavy elements' by next to nothing, and Bi's in Bi₂Se₃ by over half.", "The remaining notes are on the crystal's structure and ground state.", "A partly filled 5f shell has several states in r²SCAN, and a calculation can end in one that is up to 0.1 eV per atom above the lowest, with another gap and another ranking of the magnetic orders.", "The ground state's moments on neptunium are the spins alone, without the orbital moments that spin–orbit coupling brings. The real moments on neptunium, and their order, may be quite different, or they may vanish.", "r²SCAN puts the filled 5f levels of neptunium too high and the empty ones too low, which can close a gap.", "r²SCAN+rVV10 can give a metal moments that are too large, or that the real one lacks, and can choose the wrong order."], "caution": "Some of these results are doubtful; see the notes after them.", "values": {"sites": {"Np": {"isomer_shift_mm_per_s": 3, "quadrupole_coupling_mm_per_s": null}}}, "structure": {"cell": {"a": 4.051, "b": 14.422, "c": 10.603}, "sites": [["K", "4c", 0, 0.2526, 0.25], ["Pd", "4c", 0, 0.5367, 0.25], ["Np", "4a", 0, 0, 0], ["Se", "4c", 0, 0.933, 0.25], ["Se", "8f", 0, 0.3665, 0.5516]], "relaxed_in": "r²SCAN+rVV10", "starting_structure": "a calculated one from the Alexandria database"}, "ground_state": {"method": "r²SCAN+rVV10", "program": "dft", "energy_above_hull_meV_per_atom": 57, "magnetic_order": "antiferromagnetic", "kind_of_order_is_decided_in_this_method": false}, "notes_on_the_results": {"notes": ["At Np the quadrupole coupling comes out as 8.77 mm/s in size. That isn't given as a value, since a coarser mesh of k-points changes it by 14.10 mm/s.", "No quadrupole coupling is given as a value, since the f shell may be partly filled, and this calculation can't be relied on for which of its orbitals are filled.", "No hyperfine field is given, since at Np it usually comes mostly from the 5f electrons' orbital moment, which needs spin–orbit coupling.", "The remaining notes are on the crystal's structure and ground state.", "The magnetic order is undecided, since the lowest states are too close to rank with confidence.", "Spin–orbit coupling takes the ground state's density of states at the Fermi level from 0.42 to 0.55 per eV per atom."]}, "run_times": {"this_property": ["r²SCAN+rVV10 single point with electric field gradients (24 atoms, 320 k-points, spin-polarised, 800 eV cutoff): 19 min on 32 vCPUs (Intel Xeon).", "r²SCAN+rVV10 single point with electric field gradients (24 atoms, 144 k-points, spin-polarised, 800 eV cutoff): 11 min on 16 vCPUs (AMD EPYC).", "Together these used 13 vCPU-hours."]}}